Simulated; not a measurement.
{"reaction": "TaF4(OH) → TaF4 + OH", "what": "Loss of OH from tetrafluoro(hydroxo)tantalum as a radical, in the gas", "ligands": {"OH": "hydroxo"}, "about": "Each species is calculated as one uncharged molecule in vacuum, in its lowest form found, whatever its form in a real solid, liquid or vapour. Molecules are chosen to fill series, and some have never been made.", "series": ["Loss of OH from MF4(OH) as a radical, in the gas", "Loss of X from TaF4X as a radical, in the gas", "Loss of OH from Ta(OH)Z4 as a radical, in the gas", "Loss of OH from Ta(OH)ₙF₅₋ₙ as a radical, in the gas"], "method": {"program": "The DFT code, in Gaussian basis sets, with all electrons and scalar relativity (X2C).", "structures": "Shapes, conformers and spins were searched with the learned potential OrbMol-v2. The lowest few of each spin were then relaxed in PBE0-D3(BJ), which also gave the harmonic vibrations. That used x2c-TZVPPall on C and H, and the energies' basis on other atoms.", "energies": "Single points on those structures, each with a search for lower electronic states, in x2c-TZVPPall (quadruple zeta from K on) with added diffuse functions, and with no counterpoise correction. Open shells are unrestricted, and so is a singlet where that lowers it. Each species has the spin that is lowest in ωB97M-V, which is the main method. ωB97M(2) is a double hybrid. Its second-order term can fail badly for a partly filled d shell, above all in the first row.", "CCSD(T)": "On restricted Hartree–Fock orbitals, in x2c-TZVPPall, plus MP2's change on going to x2c-QZVPPall with added diffuse functions. Hf to Hg instead have cc-pwCVTZ-PP and cc-pwCVQZ-PP, with core potentials. The valence is correlated, with any shells just under it, and the rest is frozen. It isn't extrapolated to a complete basis.", "thermal_terms": "An ideal gas at 1 bar, of rigid rotors with PBE0-D3(BJ)'s unscaled harmonic vibrations. The entropy of modes under about 100 cm⁻¹ is damped by Grimme's formula. Only one conformer counts, so entropies and free energies of floppy molecules are rough. All the methods share these terms, and the spin–orbit shift.", "charges_and_bond_orders": "Intrinsic charges and spin populations come from the DFT code's own form of intrinsic atomic orbitals, and bond orders are Wiberg–Mayer indices in similar orbitals.", "spin_orbit_coupling": "Its shift is that of self-consistent two-component PBE0, in a triple-zeta basis with spin–orbit core potentials on heavy atoms. A light degenerate radical has its first-order lowering instead, and a free F, Cl or Br atom has its hydride's shift plus that lowering (an atom's from the DFT code's built-in PBE atom)."}, "check_against_measurements": "This reaction counts as unchecked, as the check had too few cases like it. On 30 measured transition metals' bond enthalpies (nearly all to F, Cl or methyl, and none of them to Zr or Hf), ωB97M-V is off by a mean of 18 kJ/mol (4.8%), and passes the marks that were set beforehand.", "check_of_the_search": "Of 139 random reactions that were searched again, with 2.5 times the effort and other random starts, 0 of 263 species and 2 of 32 saddles came out over 4 kJ/mol lower. The largest fall in a barrier was 41 kJ/mol (13%). The reaction enthalpies moved by a mean of 0.1 kJ/mol (0.04%). That leaves out 1 whose repeat hadn't ended.", "products_less_reactants": {"enthalpy_at_298_K_kJ_per_mol": {"ωB97M-V": 478.2, "PBE0-D3(BJ)": 470.3, "r²SCAN-D4": 480.1, "ωB97M(2)": 485.3, "CCSD(T)": 488.2}, "agreement": "The 5 values agree on its sign. They span 18 kJ/mol, or 4% of ωB97M-V's.", "its_parts_kJ_per_mol": {"ωB97M-V electronic energy": 489.2, "spin–orbit shift": -2.1, "PBE0-D3(BJ) zero-point energy": -14.0, "heating to 298 K": 5.1}, "PBE0-D3(BJ)_entropy_at_298_K_J_per_mol_K": 152, "ωB97M-V_Gibbs_energy_at_1_bar_kJ_per_mol": {"298 K": 433, "500 K": 402, "700 K": 371}, "D3(BJ)_dispersion's_part_of_PBE0's_value_kJ_per_mol": 3.8}, "the_broken_bond_in_PBE0-D3(BJ)": {"ligand": "OH", "distances_Å": {"Ta–O": 1.867}, "bond_order": 1.06, "relaxed_force_constant_N_per_m": 411, "ligand's_intrinsic_charge_e": -0.31, "ligand's_Bader_charge_e": -0.54, "electronic_energy_to_part_the_unrelaxed_fragments_kJ_per_mol": 535, "their_relaxation_afterwards_kJ_per_mol": {"the rest": -54, "the ligand": 0}}, "ceilings_on_the_rate": {"method": "A rough ceiling, as no path was searched: the equilibrium constant, times the rate at which the two products would rejoin if every collision of hard spheres 5 Å across did so, and at most kT/h. A barrier to rejoining, a change of spin or the need to line up makes the real rate lower, perhaps by powers of ten. It's the forward rate alone, in the high-pressure limit, so a small molecule at a reactor's pressure can be far slower, and a surface far faster. The rates aren't checked against measurements, and an error of 10 kJ/mol changes one 8-fold at 300 °C. The methods share their entropies, whose error can be tenfold too, and isn't in the spread.", "200 °C": {"log10_of_the_rate_per_s": {"ωB97M-V": -34.8, "PBE0-D3(BJ)": -34.0, "r²SCAN-D4": -35.1, "ωB97M(2)": -35.6, "CCSD(T)": -35.9}, "spread_across_methods_in_powers_of_ten": 2.0, "in_ωB97M-V": {"set_by": "the products' parting", "ΔH_kJ_per_mol": 478, "log10_of_the_prefactor_of_exp(−ΔH/RT)_per_s": 17.9}}, "300 °C": {"log10_of_the_rate_per_s": {"ωB97M-V": -25.7, "PBE0-D3(BJ)": -24.9, "r²SCAN-D4": -25.8, "ωB97M(2)": -26.3, "CCSD(T)": -26.6}, "spread_across_methods_in_powers_of_ten": 1.6, "in_ωB97M-V": {"set_by": "the products' parting", "ΔH_kJ_per_mol": 477, "log10_of_the_prefactor_of_exp(−ΔH/RT)_per_s": 17.8}}, "400 °C": {"log10_of_the_rate_per_s": {"ωB97M-V": -19.2, "PBE0-D3(BJ)": -18.6, "r²SCAN-D4": -19.4, "ωB97M(2)": -19.8, "CCSD(T)": -20.0}, "spread_across_methods_in_powers_of_ten": 1.4, "in_ωB97M-V": {"set_by": "the products' parting", "ΔH_kJ_per_mol": 476, "log10_of_the_prefactor_of_exp(−ΔH/RT)_per_s": 17.7}}}, "species": [{"species": "TaF4(OH)", "name": "tetrafluoro(hydroxo)tantalum", "formula": "HF4OTa", "spin": "singlet", "starts_relaxed": {"by the learned potential": 24, "by DFT, until clearly higher": 4}, "in_PBE0-D3(BJ)": {"bonds_to_the_centre": [{"ligand": "F", "count": 2, "distances_Å": {"Ta–F": 1.85}, "bond_order": 0.84, "relaxed_force_constant_N_per_m": 471, "ligand's_intrinsic_charge_e": -0.46}, {"ligand": "F", "count": 1, "distances_Å": {"Ta–F": 1.873}, "bond_order": 0.8, "relaxed_force_constant_N_per_m": 447, "ligand's_intrinsic_charge_e": -0.48}, {"ligand": "F", "count": 1, "distances_Å": {"Ta–F": 1.885}, "bond_order": 0.77, "relaxed_force_constant_N_per_m": 420, "ligand's_intrinsic_charge_e": -0.5}, {"ligand": "OH", "count": 1, "distances_Å": {"Ta–O": 1.867}, "bond_order": 1.06, "relaxed_force_constant_N_per_m": 411, "ligand's_intrinsic_charge_e": -0.31}], "angles_degrees": {"F–Ta–F": [89, 90, 123, 178], "F–Ta–O": [91, 118]}, "centre's_charge_e": {"intrinsic": 2.2, "Bader": 3.21}, "dipole_moment_D": 2.15, "highest_filled_level_eV": -11.15, "orbital_gap_eV": 8.92, "zero_point_energy_kJ_per_mol": 58.2, "entropy_at_298_K_J_per_mol_K": 372, "strongest_harmonic_infrared_bands_[cm⁻¹,km/mol]": [[366, 124], [569, 156], [664, 245], [699, 175], [3908, 227]], "atoms_Å": "Ta 0.000 0.000 0.000; F 1.756 -0.328 -0.482; F -0.582 -1.324 -1.191; F -0.854 -0.869 1.392; F 0.615 1.289 1.230; O -0.945 1.310 -0.937; H -0.976 2.242 -0.713"}}, {"species": "TaF4", "name": "tantalum tetrafluoride", "formula": "F4Ta", "spin": "doublet", "⟨S²⟩_in_ωB97M-V": 0.751, "starts_relaxed": {"by the learned potential": 16, "by DFT, until clearly higher": 5}, "in_PBE0-D3(BJ)": {"bonds_to_the_centre": [{"ligand": "F", "count": 4, "distances_Å": {"Ta–F": 1.857}, "bond_order": 0.85, "relaxed_force_constant_N_per_m": 473, "ligand's_intrinsic_charge_e": -0.47}], "angles_degrees": {"F–Ta–F": [97, 140]}, "centre's_charge_e": {"intrinsic": 1.87, "Bader": 2.7}, "centre's_intrinsic_spin_population": 0.96, "dipole_moment_D": 0.0, "highest_filled_level_eV": -6.6, "orbital_gap_eV": 3.92, "zero_point_energy_kJ_per_mol": 21.7, "entropy_at_298_K_J_per_mol_K": 340, "strongest_harmonic_infrared_bands_[cm⁻¹,km/mol]": [[161, 44], [672, 56], [682, 401]], "atoms_Å": "Ta 0.000 0.000 0.000; F 0.083 1.720 -0.693; F -1.391 0.309 1.191; F 1.829 -0.321 0.011; F -0.521 -1.708 -0.510"}}, {"species": "OH", "name": "hydroxyl radical", "formula": "HO", "smiles": "[OH]", "spin": "doublet", "⟨S²⟩_in_ωB97M-V": 0.753}], "run_times": ["search over shapes, conformers and spins, with the learned potential OrbMol-v2, 3 runs (2 to 7 atoms): 14 to 31 s each on 4 vCPUs (AMD EPYC, Intel Xeon).", "PBE0-D3(BJ) relaxations and vibrations, in the DFT code, 3 runs (2 to 7 atoms): 5 to 732 s each on 4 vCPUs (AMD EPYC).", "single points in four functionals, with PBE0's charges and bond orders, in the DFT code, 3 runs (2 to 7 atoms): 8 to 84 s each on 4 vCPUs (AMD EPYC).", "PBE0 single points without and with spin–orbit coupling, in the DFT code, 3 runs (2 to 7 atoms): 4 to 18 s each on 4 vCPUs (AMD EPYC).", "CCSD(T) in a triple-zeta basis, and MP2 in a quadruple-zeta one, in the DFT code (7 atoms): 34 s on 16 vCPUs (AMD EPYC).", "CCSD(T) in a triple-zeta basis, and MP2 in a quadruple-zeta one, in the DFT code (5 atoms): 168 s on 8 vCPUs (AMD EPYC).", "CCSD(T) in a triple-zeta basis, and MP2 in a quadruple-zeta one, in the DFT code (2 atoms): 3 s on 4 vCPUs (AMD EPYC).", "PBE0-D3(BJ) single points of the two unrelaxed fragments, in the DFT code (5 atoms): 10 s on 4 vCPUs (AMD EPYC)."]}